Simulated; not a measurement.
{"formula": "Ag2Nb4O11", "space_group": "Cc", "property": "infrared spectrum", "method": {"name": "r²SCAN, from the harmonic vibrations at Γ and the Born charges", "program": "dft", "known_error": "In our tests of r²SCAN on 200 measured infrared and Raman lines of 41 crystals, half of the frequencies were within 1.6% and nine in ten within 7%, soft ones worst, but no intensity was compared with a measurement."}, "notes": ["By symmetry, the optical modes are 49A′ + 50A″, seen in both Raman and infrared spectra.", "Only a few kinds of bond are examined in naming a mode's motion, so it may also stretch others.", "The lines are at their harmonic, transverse frequencies. Stability away from Γ wasn't calculated. Intensities are areas, averaged over directions and for a mole of the formula as it's written. A relative one has the largest as 100. Brackets give the direction of the field that is absorbed. Only the main shares of the kinetic energy are given.", "The remaining notes are on the crystal's structure and ground state.", "r²SCAN puts Cu's and Ag's filled d levels too high, so such a compound's gap is typically 0.8 to 1.5 eV too narrow, and can close."], "caution": "Some of these results are doubtful; see the notes after them.", "structure": {"cell": {"a": 11.048, "b": 6.106, "c": 12.822, "beta": 105.65}, "sites": [["Ag", "4a", 0, 0.2367, 0], ["Ag", "4a", 0.1588, 0.261, 0.4807], ["Nb", "4a", 0.0746, 0.3765, 0.7466], ["Nb", "4a", 0.2464, 0.0732, 0.2343], ["Nb", "4a", 0.3349, 0.2384, 0.9938], ["Nb", "4a", 0.3915, 0.4244, 0.7357], ["O", "4a", -0.0094, 0.3656, 0.5728], ["O", "4a", 0.0692, 0.019, 0.7362], ["O", "4a", 0.1474, 0.3645, 0.8943], ["O", "4a", 0.1831, 0.3617, 0.231], ["O", "4a", 0.2315, 0.087, 0.0744], ["O", "4a", 0.2259, 0.2558, 0.7044], ["O", "4a", 0.3022, 0.0071, 0.3871], ["O", "4a", 0.3385, 0.4896, 0.5774], ["O", "4a", 0.4087, 0.2452, 0.2587], ["O", "4a", 0.3999, 0.4142, 0.8885], ["O", "4a", 0.4534, 0.1353, 0.7358]], "relaxed_in": "r²SCAN", "starting_structure": "a measured one from the Crystallography Open Database"}, "values": {"infrared_active_lines": 99, "strongest_line_cm-1": 434, "its_intensity_km_per_mol": 2367, "total_intensity_km_per_mol": 32254, "highest_polar_longitudinal_frequency_cm-1": 884, "lines": [{"frequency_cm-1": 30, "symmetry": "A″ (∥ b)", "relative_intensity": 20, "raman_active": true, "kinetic_energy": "Nb 59%, Ag 33%"}, {"frequency_cm-1": 44, "symmetry": "A″ (∥ b)", "relative_intensity": 6, "raman_active": true, "kinetic_energy": "Ag 78%, Nb 16%"}, {"frequency_cm-1": 45, "symmetry": "A′ (⊥ b)", "relative_intensity": 7, "raman_active": true, "kinetic_energy": "Ag 84%"}, {"frequency_cm-1": 53, "symmetry": "A′ (⊥ b)", "relative_intensity": 1, "raman_active": true, "kinetic_energy": "Ag 88%"}, {"frequency_cm-1": 55, "symmetry": "A′ (⊥ b)", "relative_intensity": 15, "raman_active": true, "kinetic_energy": "Ag 54%, Nb 31%"}, {"frequency_cm-1": 55, "symmetry": "A″ (∥ b)", "relative_intensity": 2, "raman_active": true, "kinetic_energy": "Ag 64%, Nb 26%"}, {"frequency_cm-1": 58, "symmetry": "A″ (∥ b)", "relative_intensity": 0, "raman_active": true, "kinetic_energy": "Ag 78%, Nb 17%"}, {"frequency_cm-1": 59, "symmetry": "A′ (⊥ b)", "relative_intensity": 17, "raman_active": true, "kinetic_energy": "Ag 48%, Nb 34%, O 18%"}, {"frequency_cm-1": 64, "symmetry": "A″ (∥ b)", "relative_intensity": 2, "raman_active": true, "kinetic_energy": "Ag 81%, Nb 17%"}, {"frequency_cm-1": 66, "symmetry": "A′ (⊥ b)", "relative_intensity": 0, "raman_active": true, "kinetic_energy": "Ag 72%, Nb 23%"}, {"frequency_cm-1": 68, "symmetry": "A″ (∥ b)", "relative_intensity": 2, "raman_active": true, "kinetic_energy": "Ag 81%, Nb 15%"}, {"frequency_cm-1": 71, "symmetry": "A′ (⊥ b)", "relative_intensity": 6, "raman_active": true, "kinetic_energy": "Ag 68%, Nb 29%"}, {"frequency_cm-1": 75, "symmetry": "A″ (∥ b)", "relative_intensity": 0, "raman_active": true, "kinetic_energy": "Ag 63%, Nb 29%"}, {"frequency_cm-1": 78, "symmetry": "A′ (⊥ b)", "relative_intensity": 35, "raman_active": true, "kinetic_energy": "Ag 51%, Nb 42%"}, {"frequency_cm-1": 82, "symmetry": "A″ (∥ b)", "relative_intensity": 0, "raman_active": true, "kinetic_energy": "Ag 75%, Nb 22%"}, {"frequency_cm-1": 84, "symmetry": "A′ (⊥ b)", "relative_intensity": 59, "raman_active": true, "kinetic_energy": "Ag 63%, Nb 19%, O 18%"}, {"frequency_cm-1": 134, "symmetry": "A′ (⊥ b)", "relative_intensity": 85, "raman_active": true, "kinetic_energy": "Nb 59%, O 40%"}, {"frequency_cm-1": 135, "symmetry": "A″ (∥ b)", "relative_intensity": 2, "raman_active": true, "kinetic_energy": "O 87%"}, {"frequency_cm-1": 144, "symmetry": "A″ (∥ b)", "relative_intensity": 0, "raman_active": true, "kinetic_energy": "O 52%, Nb 46%"}, {"frequency_cm-1": 149, "symmetry": "A′ (⊥ b)", "relative_intensity": 2, "raman_active": true, "kinetic_energy": "O 74%, Nb 23%"}, {"frequency_cm-1": 152, "symmetry": "A″ (∥ b)", "relative_intensity": 3, "raman_active": true, "kinetic_energy": "Nb 52%, O 46%"}, {"frequency_cm-1": 162, "symmetry": "A″ (∥ b)", "relative_intensity": 24, "raman_active": true, "kinetic_energy": "O 57%, Nb 41%"}, {"frequency_cm-1": 164, "symmetry": "A′ (⊥ b)", "relative_intensity": 8, "raman_active": true, "kinetic_energy": "O 55%, Nb 44%"}, {"frequency_cm-1": 170, "symmetry": "A″ (∥ b)", "relative_intensity": 46, "raman_active": true, "kinetic_energy": "O 52%, Nb 46%"}, {"frequency_cm-1": 170, "symmetry": "A′ (⊥ b)", "relative_intensity": 12, "raman_active": true, "kinetic_energy": "O 54%, Nb 44%"}, {"frequency_cm-1": 171, "symmetry": "A′ (⊥ b)", "relative_intensity": 12, "raman_active": true, "kinetic_energy": "O 73%, Nb 26%"}, {"frequency_cm-1": 178, "symmetry": "A″ (∥ b)", "relative_intensity": 5, "raman_active": true, "kinetic_energy": "O 52%, Nb 45%"}, {"frequency_cm-1": 184, "symmetry": "A′ (⊥ b)", "relative_intensity": 14, "raman_active": true, "kinetic_energy": "O 75%, Nb 24%"}, {"frequency_cm-1": 184, "symmetry": "A″ (∥ b)", "relative_intensity": 9, "raman_active": true, "kinetic_energy": "Nb 51%, O 48%"}, {"frequency_cm-1": 186, "symmetry": "A′ (⊥ b)", "relative_intensity": 10, "raman_active": true, "kinetic_energy": "O 74%, Nb 26%"}, {"frequency_cm-1": 191, "symmetry": "A″ (∥ b)", "relative_intensity": 0, "raman_active": true, "kinetic_energy": "O 77%, Nb 22%"}, {"frequency_cm-1": 193, "symmetry": "A′ (⊥ b)", "relative_intensity": 8, "raman_active": true, "kinetic_energy": "O 60%, Nb 39%"}, {"frequency_cm-1": 196, "symmetry": "A″ (∥ b)", "relative_intensity": 3, "raman_active": true, "kinetic_energy": "O 75%, Nb 25%"}, {"frequency_cm-1": 202, "symmetry": "A′ (⊥ b)", "relative_intensity": 18, "raman_active": true, "kinetic_energy": "O 72%, Nb 27%"}, {"frequency_cm-1": 206, "symmetry": "A′ (⊥ b)", "relative_intensity": 4, "raman_active": true, "kinetic_energy": "O 73%, Nb 26%"}, {"frequency_cm-1": 216, "symmetry": "A″ (∥ b)", "relative_intensity": 0, "raman_active": true, "kinetic_energy": "O 68%, Nb 31%"}, {"frequency_cm-1": 231, "symmetry": "A″ (∥ b)", "relative_intensity": 19, "raman_active": true, "kinetic_energy": "O 64%, Nb 36%"}, {"frequency_cm-1": 235, "symmetry": "A′ (⊥ b)", "relative_intensity": 15, "raman_active": true, "kinetic_energy": "O 77%, Nb 22%"}, {"frequency_cm-1": 243, "symmetry": "A″ (∥ b)", "relative_intensity": 3, "raman_active": true, "kinetic_energy": "O 68%, Nb 32%"}, {"frequency_cm-1": 250, "symmetry": "A″ (∥ b)", "relative_intensity": 0, "raman_active": true, "kinetic_energy": "O 76%, Nb 24%"}, {"frequency_cm-1": 263, "symmetry": "A″ (∥ b)", "relative_intensity": 0, "raman_active": true, "kinetic_energy": "O 88%"}, {"frequency_cm-1": 265, "symmetry": "A′ (⊥ b)", "relative_intensity": 7, "raman_active": true, "kinetic_energy": "O 65%, Nb 35%"}, {"frequency_cm-1": 270, "symmetry": "A′ (⊥ b)", "relative_intensity": 5, "raman_active": true, "kinetic_energy": "O 68%, Nb 32%"}, {"frequency_cm-1": 278, "symmetry": "A″ (∥ b)", "relative_intensity": 40, "raman_active": true, "kinetic_energy": "O 68%, Nb 32%"}, {"frequency_cm-1": 279, "symmetry": "A′ (⊥ b)", "relative_intensity": 3, "raman_active": true, "kinetic_energy": "O 68%, Nb 32%"}, {"frequency_cm-1": 285, "symmetry": "A″ (∥ b)", "relative_intensity": 17, "raman_active": true, "kinetic_energy": "O 61%, Nb 39%"}, {"frequency_cm-1": 293, "symmetry": "A′ (⊥ b)", "relative_intensity": 27, "raman_active": true, "kinetic_energy": "O 67%, Nb 33%"}, {"frequency_cm-1": 293, "symmetry": "A″ (∥ b)", "relative_intensity": 0, "raman_active": true, "kinetic_energy": "O 61%, Nb 39%"}, {"frequency_cm-1": 304, "symmetry": "A′ (⊥ b)", "relative_intensity": 31, "raman_active": true, "kinetic_energy": "Nb 55%, O 45%"}, {"frequency_cm-1": 305, "symmetry": "A′ (⊥ b)", "relative_intensity": 24, "raman_active": true, "kinetic_energy": "O 84%, Nb 16%"}, {"frequency_cm-1": 306, "symmetry": "A″ (∥ b)", "relative_intensity": 2, "raman_active": true, "kinetic_energy": "O 77%, Nb 23%"}, {"frequency_cm-1": 312, "symmetry": "A′ (⊥ b)", "relative_intensity": 57, "raman_active": true, "kinetic_energy": "O 60%, Nb 39%"}, {"frequency_cm-1": 324, "symmetry": "A″ (∥ b)", "relative_intensity": 18, "raman_active": true, "kinetic_energy": "O 74%, Nb 26%"}, {"frequency_cm-1": 330, "symmetry": "A″ (∥ b)", "relative_intensity": 5, "raman_active": true, "kinetic_energy": "O 50%, Nb 50%"}, {"frequency_cm-1": 331, "symmetry": "A′ (⊥ b)", "relative_intensity": 8, "raman_active": true, "kinetic_energy": "O 67%, Nb 32%"}, {"frequency_cm-1": 337, "symmetry": "A″ (∥ b)", "relative_intensity": 9, "raman_active": true, "kinetic_energy": "O 63%, Nb 37%"}, {"frequency_cm-1": 338, "symmetry": "A′ (⊥ b)", "relative_intensity": 8, "raman_active": true, "kinetic_energy": "O 58%, Nb 42%"}, {"frequency_cm-1": 342, "symmetry": "A′ (⊥ b)", "relative_intensity": 9, "raman_active": true, "kinetic_energy": "O 62%, Nb 38%"}, {"frequency_cm-1": 348, "symmetry": "A″ (∥ b)", "relative_intensity": 12, "raman_active": true, "kinetic_energy": "O 57%, Nb 43%"}, {"frequency_cm-1": 349, "symmetry": "A′ (⊥ b)", "relative_intensity": 18, "raman_active": true, "kinetic_energy": "O 80%, Nb 20%"}, {"frequency_cm-1": 360, "symmetry": "A′ (⊥ b)", "relative_intensity": 17, "raman_active": true, "kinetic_energy": "O 73%, Nb 27%"}, {"frequency_cm-1": 361, "symmetry": "A″ (∥ b)", "relative_intensity": 2, "raman_active": true, "kinetic_energy": "O 86%"}, {"frequency_cm-1": 372, "symmetry": "A′ (⊥ b)", "relative_intensity": 11, "raman_active": true, "kinetic_energy": "O 91%"}, {"frequency_cm-1": 377, "symmetry": "A″ (∥ b)", "relative_intensity": 5, "raman_active": true, "kinetic_energy": "O 78%, Nb 22%"}, {"frequency_cm-1": 384, "symmetry": "A′ (⊥ b)", "relative_intensity": 5, "raman_active": true, "kinetic_energy": "O 83%, Nb 17%"}, {"frequency_cm-1": 396, "symmetry": "A″ (∥ b)", "relative_intensity": 3, "raman_active": true, "kinetic_energy": "O 84%, Nb 16%"}, {"frequency_cm-1": 405, "symmetry": "A′ (⊥ b)", "relative_intensity": 65, "raman_active": true, "kinetic_energy": "O 59%, Nb 41%", "motion": "stretches Nb–O"}, {"frequency_cm-1": 407, "symmetry": "A″ (∥ b)", "relative_intensity": 28, "raman_active": true, "kinetic_energy": "O 69%, Nb 31%", "motion": "stretches Nb–O"}, {"frequency_cm-1": 428, "symmetry": "A″ (∥ b)", "relative_intensity": 0, "raman_active": true, "kinetic_energy": "O 93%"}, {"frequency_cm-1": 434, "symmetry": "A′ (⊥ b)", "relative_intensity": 100, "raman_active": true, "kinetic_energy": "O 93%", "motion": "stretches Nb–O"}, {"frequency_cm-1": 438, "symmetry": "A″ (∥ b)", "relative_intensity": 1, "raman_active": true, "kinetic_energy": "O 94%", "motion": "stretches Nb–O"}, {"frequency_cm-1": 453, "symmetry": "A′ (⊥ b)", "relative_intensity": 8, "raman_active": true, "kinetic_energy": "O 88%"}, {"frequency_cm-1": 473, "symmetry": "A′ (⊥ b)", "relative_intensity": 28, "raman_active": true, "kinetic_energy": "O 89%", "motion": "stretches Nb–O"}, {"frequency_cm-1": 477, "symmetry": "A″ (∥ b)", "relative_intensity": 16, "raman_active": true, "kinetic_energy": "O 96%", "motion": "stretches Nb–O"}, {"frequency_cm-1": 478, "symmetry": "A′ (⊥ b)", "relative_intensity": 0, "raman_active": true, "kinetic_energy": "O 97%", "motion": "stretches Nb–O"}, {"frequency_cm-1": 483, "symmetry": "A″ (∥ b)", "relative_intensity": 0, "raman_active": true, "kinetic_energy": "O 82%, Nb 18%", "motion": "stretches Nb–O"}, {"frequency_cm-1": 492, "symmetry": "A″ (∥ b)", "relative_intensity": 25, "raman_active": true, "kinetic_energy": "O 92%", "motion": "stretches Nb–O"}, {"frequency_cm-1": 492, "symmetry": "A′ (⊥ b)", "relative_intensity": 5, "raman_active": true, "kinetic_energy": "O 97%", "motion": "stretches Nb–O"}, {"frequency_cm-1": 508, "symmetry": "A″ (∥ b)", "relative_intensity": 65, "raman_active": true, "kinetic_energy": "O 91%", "motion": "stretches Nb–O"}, {"frequency_cm-1": 511, "symmetry": "A′ (⊥ b)", "relative_intensity": 4, "raman_active": true, "kinetic_energy": "O 94%", "motion": "stretches Nb–O"}, {"frequency_cm-1": 566, "symmetry": "A″ (∥ b)", "relative_intensity": 4, "raman_active": true, "kinetic_energy": "O 95%", "motion": "stretches Nb–O"}, {"frequency_cm-1": 568, "symmetry": "A′ (⊥ b)", "relative_intensity": 20, "raman_active": true, "kinetic_energy": "O 97%", "motion": "stretches Nb–O"}, {"frequency_cm-1": 589, "symmetry": "A″ (∥ b)", "relative_intensity": 11, "raman_active": true, "kinetic_energy": "O 90%", "motion": "stretches Nb–O"}, {"frequency_cm-1": 596, "symmetry": "A′ (⊥ b)", "relative_intensity": 45, "raman_active": true, "kinetic_energy": "O 95%", "motion": "stretches Nb–O"}, {"frequency_cm-1": 604, "symmetry": "A″ (∥ b)", "relative_intensity": 0, "raman_active": true, "kinetic_energy": "O 94%", "motion": "stretches Nb–O"}, {"frequency_cm-1": 605, "symmetry": "A′ (⊥ b)", "relative_intensity": 58, "raman_active": true, "kinetic_energy": "O 94%", "motion": "stretches Nb–O"}, {"frequency_cm-1": 626, "symmetry": "A″ (∥ b)", "relative_intensity": 17, "raman_active": true, "kinetic_energy": "O 94%", "motion": "stretches Nb–O"}, {"frequency_cm-1": 631, "symmetry": "A′ (⊥ b)", "relative_intensity": 0, "raman_active": true, "kinetic_energy": "O 96%", "motion": "stretches Nb–O"}, {"frequency_cm-1": 648, "symmetry": "A′ (⊥ b)", "relative_intensity": 10, "raman_active": true, "kinetic_energy": "O 98%", "motion": "stretches Nb–O"}, {"frequency_cm-1": 651, "symmetry": "A″ (∥ b)", "relative_intensity": 2, "raman_active": true, "kinetic_energy": "O 98%", "motion": "stretches Nb–O"}, {"frequency_cm-1": 653, "symmetry": "A″ (∥ b)", "relative_intensity": 4, "raman_active": true, "kinetic_energy": "O 96%", "motion": "stretches Nb–O"}, {"frequency_cm-1": 672, "symmetry": "A′ (⊥ b)", "relative_intensity": 1, "raman_active": true, "kinetic_energy": "O 90%", "motion": "stretches Nb–O"}, {"frequency_cm-1": 786, "symmetry": "A″ (∥ b)", "relative_intensity": 0, "raman_active": true, "kinetic_energy": "O 92%", "motion": "stretches Nb–O"}, {"frequency_cm-1": 850, "symmetry": "A′ (⊥ b)", "relative_intensity": 3, "raman_active": true, "kinetic_energy": "O 97%", "motion": "stretches Nb–O"}, {"frequency_cm-1": 850, "symmetry": "A″ (∥ b)", "relative_intensity": 4, "raman_active": true, "kinetic_energy": "O 100%", "motion": "stretches Nb–O"}, {"frequency_cm-1": 852, "symmetry": "A′ (⊥ b)", "relative_intensity": 2, "raman_active": true, "kinetic_energy": "O 99%", "motion": "stretches Nb–O"}, {"frequency_cm-1": 853, "symmetry": "A″ (∥ b)", "relative_intensity": 12, "raman_active": true, "kinetic_energy": "O 96%", "motion": "stretches Nb–O"}, {"frequency_cm-1": 858, "symmetry": "A′ (⊥ b)", "relative_intensity": 1, "raman_active": true, "kinetic_energy": "O 100%", "motion": "stretches Nb–O"}, {"frequency_cm-1": 866, "symmetry": "A″ (∥ b)", "relative_intensity": 3, "raman_active": true, "kinetic_energy": "O 93%", "motion": "stretches Nb–O"}]}, "ground_state": {"method": "r²SCAN", "program": "dft", "energy_above_hull_meV_per_atom": 4, "magnetic_order": "none"}, "notes_on_the_results": {"notes": ["The second strongest line, at 134 cm⁻¹, is 85% as strong as the strongest, so a small error could make them change places.", "The Born charges, as means over directions and each element's atoms, are 1.51 for Ag, 7.48 for Nb and −2.99 for O. A line's dipole needn't follow from the mean Born charges, since their principal values run from 6.14 to 9.51 for Nb and from −6.42 to −1.12 for O."]}, "run_times": {"this_property": ["r²SCAN DFPT Γ-point phonons, permittivity and Born charges with their ground state (34 atoms, 48 k-points, further k-points of its own for the field's response): 8.4 min on 16 vCPUs (Intel Xeon Platinum 8259CL).", "r²SCAN DFPT Γ-point phonons with their ground state (34 atoms, 144 k-points): 15 s on one H100 GPU.", "Together these used 2.2 vCPU-hours and 15 s of an H100."]}}